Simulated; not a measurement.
{"formula": "Fe2Pd8Au", "space_group": "C2/m", "property": "electric field gradients and quadrupole couplings", "method": {"name": "r²SCAN", "program": "our DFT code", "known_error": "These runs use our DFT code's usual PAW data, as the ground state did."}, "notes": ["The gradients are for atoms at rest. Vzz is the tensor's principal value of largest size. A coupling is the size of eQVzz/h, for the isotope's tabulated quadrupole moment Q (Stone, IAEA, INDC(NDS)-0833, 2021). A site's number counts its element's sites in the structure's order.", "Spin–orbit coupling is left out, which can move the gradients at and beside Au. In our tests it moved some heavy elements' by next to nothing, and Bi's in Bi₂Se₃ by over half.", "The gradients are those of the magnetic state, whose order, uneven filling of the orbitals or slight distortion can give a site a gradient or an asymmetry that the structure's symmetry forbids. Where it makes a site's atoms differ, the largest is given. An NQR line leaves out the hyperfine field of that order, which would split it.", "The remaining notes are on the crystal's structure and ground state.", "r²SCAN puts the magnetic metals Cr, Fe and Co too low in energy beside many of their compounds, so one that has been made can seem unstable, most of all where that element is among its competing phases.", "r²SCAN can give a metal moments that are too large, or that the real one lacks, and can choose the wrong order."], "caution": "Some of these results are doubtful; see the notes after them.", "structure": {"cell": {"a": 13.877, "b": 3.94, "c": 6.237, "beta": 107.1}, "sites": [["Fe", "4i", 0.276, 0, 0.3476], ["Pd", "4i", 0.1012, 0, 0.4657], ["Pd", "4i", 0.1823, 0, 0.9164], ["Pd", "4i", 0.3521, 0, 0.7901], ["Pd", "4i", 0.4532, 0, 0.2746], ["Au", "2a", 0, 0, 0]], "relaxed_in": "r²SCAN", "starting_structure": "a calculated one from the Alexandria database"}, "values": {"sites": {"Fe": {"Vzz_1e21_V_per_m2": -1.79, "asymmetry": 0.35}, "Pd1": {"Vzz_1e21_V_per_m2": 3.3, "asymmetry": 0.43, "isotope": "105Pd", "quadrupole_coupling_size_MHz": 52.7, "highest_NQR_line_MHz": 15.3}, "Pd2": {"Vzz_1e21_V_per_m2": -1.91, "asymmetry": 0.7, "isotope": "105Pd", "quadrupole_coupling_size_MHz": 30.5, "highest_NQR_line_MHz": 8.48}, "Pd3": {"Vzz_1e21_V_per_m2": 3.25, "asymmetry": 0.89, "isotope": "105Pd", "quadrupole_coupling_size_MHz": 51.9, "highest_NQR_line_MHz": 14.0}, "Pd4": {"Vzz_1e21_V_per_m2": 2.01, "asymmetry": 0.53, "isotope": "105Pd", "quadrupole_coupling_size_MHz": 32.1, "highest_NQR_line_MHz": 9.17}, "Au": {"Vzz_1e21_V_per_m2": -3.77, "asymmetry": 0.56, "Vzz_axis": "at 21° to its shortest bond (to Pd)", "isotope": "197Au", "quadrupole_coupling_size_MHz": 49.9, "highest_NQR_line_MHz": 26.2}}}, "ground_state": {"method": "r²SCAN", "program": "our DFT code", "energy_above_hull_meV_per_atom": 7, "magnetic_order": "ferromagnetic"}, "notes_on_the_results": {"notes": ["By Löwdin's projections in our DFT code, Au's d orbitals hold 9.71 electrons, and dxy + dx²−y² − (dxz + dyz)/2 − dz² is +0.02, with z along the axis of Vzz. These counts move charge from anions to cations, so they compare only between sites with like neighbours, and to about 0.03 electron. A positive imbalance makes Vzz more positive, but uneven p orbitals, which aren't counted, often outweigh it.", "The gradient at Pd1, Pd2, Pd3 and Pd4 is what is left of large parts that cancel. In our repeats of gradients over 0.3 × 10²¹ V/m² that passed our other checks, our DFT code's and VASP's sizes differed by over a quarter at 3 of 36 sites of Pd.", "The gradient at Au is less sure than the known error says. Those of linear gold(I) were 11 to 38% too small, and those of square-planar gold(III) up to 1.9 mm/s off, most of all where the measured one is near zero.", "At Fe, Pd1, Pd2, Pd3 and Pd4, a coarser mesh of k-points may change the gradient by up to a quarter, or by 0.04 × 10²¹ V/m² where it is small.", "Where the asymmetry is near 1, Vzz's sign and axis say little."]}, "run_times": {"this_property": ["Our DFT code, r²SCAN single point with electric field gradients (11 atoms, 1,250 k-points, spin-polarised): 1.9 min on 16 vCPUs (Intel Xeon).", "Our DFT code, r²SCAN single point with electric field gradients on a coarser k-mesh as a check (11 atoms, 600 k-points, spin-polarised): 80 s on 16 vCPUs (Intel Xeon).", "Our DFT code, r²SCAN single point (11 atoms, 588 k-points, spin-polarised): 77 s on 16 vCPUs (AMD EPYC).", "Together these used 72 vCPU-minutes."]}}